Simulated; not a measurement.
{"formula": "Ca2CrNbO6", "space_group": "P2_1/c", "property": "core-level binding energy in X-ray photoemission", "of": {"line": "O 1s"}, "method": {"name": "r²SCAN+U (U = 1 eV on Cr) without the valence electrons' spin–orbit coupling, with a core electron taken out of one atom in a supercell of 80 atoms, and the valence electrons relaxed (ΔSCF)", "program": "dft", "known_error": "We have set no line with a U against a measurement. Without one, r²SCAN's own energies in crystals with a gap were usually too high, by up to 1.3 eV for a 1s line and 3.8 for others."}, "notes": ["The spins were started in the crystal's antiferromagnetic order.", "Counted from the valence band's top, an energy tells as much of that top as of the atom's charge, and a spectrum that is counted from the Fermi level would lie higher.", "The sites of O are numbered as the structure lists them, and a value without a site is the mean over its atoms.", "The energies are the calculation's own, with no measured line to set their scale. In the supercell, the DFT code's search for a lower state of the electrons was off. Satellites, vibrations and surfaces are left out.", "The remaining notes are on the crystal's structure and ground state.", "In our tests on oxides, the gap in r²SCAN with a U missed measured ones by 0.5 eV on average, and was about as often too wide as too narrow.", "r²SCAN+U can choose the wrong magnetic order, or give one to a crystal that really has none."], "values": {"binding_energy_from_the_valence_band_top_eV": 528.68, "binding_energy_from_the_valence_band_top_by_site_eV": {"O1": 528.69, "O2": 528.67, "O3": 528.69}, "counted_from": "the valence band's top"}, "structure": {"cell": {"a": 5.403, "b": 5.518, "c": 9.39, "beta": 124.93}, "sites": [["Ca", "4e", 0.2382, 0.0462, 0.7486], ["Cr", "2a", 0, 0, 0], ["Nb", "2d", 0.5, 0, 0.5], ["O", "4e", 0.1634, 0.2069, 0.4573], ["O", "4e", 0.2494, 0.7084, 0.4551], ["O", "4e", 0.3339, 0.0234, 0.25]], "relaxed_in": "r²SCAN+U (U = 1 eV on Cr)", "starting_structure": "a calculated one from the Open Quantum Materials Database"}, "ground_state": {"method": "r²SCAN+U", "program": "dft", "energy_above_hull_meV_per_atom": 0, "magnetic_order": "antiferromagnetic"}, "notes_on_the_results": {"notes": ["The same calculation in plain r²SCAN gives a mean of 529.04 eV.", "The hole leaves the supercell charged. The DFT code adds 0.38 eV for its periodic images, with the electrons' permittivity of 5.6 to 5.7 that it gives in PBEsol+U."]}, "run_times": {"this_property": ["r²SCAN+U single point (20 atoms, 24 k-points, spin-polarised): 18 s on 4 vCPUs (AMD EPYC).", "PBEsol+U DFPT permittivity and Born charges with their ground state (20 atoms, 90 k-points, further k-points of its own for the field's response, spin-polarised): 1.9 min on 16 vCPUs (AMD EPYC).", "pydefect, image-charge correction: 2 s on 4 vCPUs (AMD EPYC).", "r²SCAN+U ΔSCF core-level binding energy from a ground state and a core-hole run, 3 runs (80 atoms, 6 k-points, spin-polarised): 2.2 to 3.4 min each on 16 vCPUs (AMD EPYC), summing to 8.8 min.", "r²SCAN single point (20 atoms, 24 k-points, spin-polarised): 17 s on 4 vCPUs (AMD EPYC).", "r²SCAN ΔSCF core-level binding energy from a ground state and a core-hole run, 3 runs (80 atoms, 6 k-points, spin-polarised): 2.5 to 2.7 min each on 16 vCPUs (AMD EPYC), summing to 7.9 min.", "Together these used 5.0 vCPU-hours."]}}